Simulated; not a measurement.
{"formula": "KRe2O4F7", "space_group": "P2/c", "property": "refractive index and optical absorption", "method": {"name": "r²SCAN+rVV10 by independent particles, moved to HSE06's gap, without excitons, local fields, phonons or spin–orbit coupling", "program": "dft", "known_error": "In our tests on 54 crystals with direct gaps over 1.2 eV, it missed the refractive index measured below the gap by 3% on average, while Abbe numbers were about a quarter too high, and absorption near the edge was often only half the measured."}, "notes": ["Local fields would lower the index and the absorption most for light polarised perpendicular to its layers. In our tests on four layered semiconductors, that index less the one within the layers was 0.2 to 0.6 too high, so a large birefringence may be half the real one, and a small one many times too small or of the wrong sign. If p, d or f levels of Re form a band edge, spin–orbit coupling mixes them, which can brighten a weak or forbidden transition, though not one that parity forbids, and can shrink the spread between polarisations.", "The onsets share the error of HSE06's gap. In our tests on 35 oxides of early transition metals to which it gave over 4 eV, HSE06's gap was always wider than the measured one, mostly an edge of absorption, by 1.0 eV on average.", "Coordinates of k are in the reciprocal axes of the conventional cell.", "The remaining notes are on the crystal's structure and ground state.", "The gap of a halide in r²SCAN+rVV10 is typically 25 to 35% too narrow, by our tests."], "caution": "Some of these results are doubtful; see the notes after them.", "values": {"refractive_index_at_long_wavelengths": 1.8, "electronic_permittivity": 3.24, "refractive_index_at_589_nm": 1.84, "refractive_index_at_589_nm_by_polarisation": {"along b": 1.79, "at 4° from c": 1.82, "nearly perpendicular to the bc plane": 1.9}, "birefringence_at_long_wavelengths": 0.1, "birefringence_at_589_nm": 0.111, "abbe_number": 31, "onset_of_direct_absorption_at_1_per_μm_eV": 5.34, "onset_above_band_gap_eV": 0.53, "onset_of_direct_absorption_at_10_per_μm_eV": 5.88, "direct_absorption_at_589_nm_per_μm": 0, "efficiency_of_an_ideal_solar_cell_0.5_μm_thick_by_direct_absorption_percent": 0.0}, "structure": {"cell": {"a": 5.413, "b": 4.932, "c": 14.883, "beta": 105.39}, "sites": [["K", "2e", 0, 0.1629, 0.25], ["Re", "4g", 0.3737, 0.2563, 0.6085], ["O", "4g", 0.2502, 0.3907, 0.5028], ["O", "4g", 0.3615, 0.0926, 0.9032], ["F", "2f", 0.5, 0.8989, 0.25], ["F", "4g", 0.1183, 0.3799, 0.6682], ["F", "4g", 0.1736, 0.0564, 0.0941], ["F", "4g", 0.4501, 0.4386, 0.3351]], "relaxed_in": "r²SCAN+rVV10", "starting_structure": "a measured one from the Crystallography Open Database"}, "ground_state": {"method": "r²SCAN+rVV10", "program": "dft", "energy_above_hull_meV_per_atom": 0, "magnetic_order": "none"}, "notes_on_the_results": {"notes": ["Every transition is moved up by 1.23 eV, which makes the least direct gap 4.80 eV, as in HSE06. That is also its band gap.", "The transition across r²SCAN+rVV10's least direct gap, at the zone-boundary point k = (0, 0.5, 0), is forbidden or nearly so: its Kane energy 2|p|²/m is under 0.01 eV. The first transition at that point whose mean Kane energy is 1 eV or more lies 1.17 eV higher.", "Direct absorption that is under 1 per μm, but can still matter in a thick piece, begins at the least direct gap of 4.80 eV.", "Some polarisation reaches 1 per μm at 5.03 eV, and at 5.61 eV all of them do, a spread of 0.58 eV. The first polarisation lies along b and the last at 4° from c, 90° apart. In between, the strongest absorption falls back to 1.8 per μm, at 5.61 eV.", "Up to 12 eV, the mean ε₂, smoothed, has peaks of 7.8 at 6.3 eV, 1.3 at 9.5 eV and 3.3 at 10.6 eV.", "Spin–orbit coupling, which is left out, narrows the least direct gap by 0.07 eV, and may move the onsets by as much.", "The remaining notes are on the crystal's structure and ground state.", "Its volume ends 8% smaller than in the measured structure from which it began. The calculation leaves out thermal and zero-point expansion."]}, "run_times": {"this_property": ["HSE06 single point with band energies (28 atoms, 18 k-points, bands at 6 k-points): 48 s on 16 vCPUs (AMD EPYC).", "r²SCAN+rVV10 single point with independent-particle optics, 2 runs (28 atoms, 50 k-points): 24 s (1 k-point for the optics, 68 empty bands) and 4.3 min (103 empty bands) on 16 vCPUs (AMD EPYC).", "Together these used 87 vCPU-minutes."]}}